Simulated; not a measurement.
{"formula": "Rb2YbMgBi2", "space_group": "P-4m2", "property": "spin–orbit splittings at the band edges", "method": {"name": "r²SCAN with spin–orbit coupling", "program": "dft", "known_error": "In our tests on 11 semiconductors with no atom heavier than tellurium, r²SCAN's split-off energies were typically 5% under the measured ones (in Carrier and Wei, arXiv:cond-mat/0403409), while its gaps are usually too narrow, and its spin splittings have had only one test against measurement (Sakano et al., arXiv:1205.3005)."}, "notes": ["The bands, and so the gap, were made self-consistent with spin–orbit coupling, with no atom moved.", "The remaining notes are on the crystal's structure and ground state.", "r²SCAN binds trivalent Yb too weakly, by about 0.6 eV for each Yb atom beyond its usual error, and divalent YbCl₂ by 0.4, in our tests against measurement.", "r²SCAN puts ytterbium's filled 4f states too high, so the real gap may be much wider than r²SCAN's.", "With spin–orbit coupling a gap in r²SCAN+rVV10 is usually too narrow, so it needn't be nearer the real one than the gap without."], "values": {"r²SCAN_gap_without_the_coupling_eV": 0.12, "r²SCAN_gap_with_the_coupling_eV": 0.0}, "structure": {"cell": {"a": 5.128, "c": 8.686}, "sites": [["Rb", "2g", 0, 0.5, 0.3571], ["Yb", "1a", 0, 0, 0], ["Mg", "1b", 0.5, 0.5, 0], ["Bi", "2g", 0, 0.5, 0.7991]], "relaxed_in": "r²SCAN+rVV10", "starting_structure": "a calculated one from the Open Quantum Materials Database"}, "ground_state": {"method": "r²SCAN+rVV10", "program": "dft", "energy_above_hull_meV_per_atom": 0, "magnetic_order": "none"}, "notes_on_the_results": {"notes": ["With the coupling any gap is under 0.05 eV in this functional, so there are no band edges to tell of.", "The remaining notes are on the crystal's structure and ground state.", "Spin–orbit coupling takes the ground state's density of states at the Fermi level from 0.00 to 2.16 per eV per atom."]}, "run_times": {"this_property": ["r²SCAN single point, 2 runs (6 atoms): 13 s (75 k-points) and 17 s (150 k-points) on 4 vCPUs (Intel Xeon).", "r²SCAN single point with band energies, 2 runs (6 atoms, 100 k-points): 18 s (bands at 15 k-points) and 34 s (bands at 79 k-points) on 4 vCPUs (Intel Xeon).", "r²SCAN+SOC single point with band energies (6 atoms, 64 k-points, with a search for the band edges over many further k-points): 27 s on 16 vCPUs (Intel Xeon).", "Together these used 13 vCPU-minutes."]}}